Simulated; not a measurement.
{"formula": "Pb7TeBr12", "space_group": "R-3", "property": "electric field gradients and quadrupole couplings", "method": {"name": "r²SCAN+rVV10", "program": "dft", "known_error": "In our tests on 74 crystals, 83 quadrupole couplings of various elements lay typically 10% from the measured ones, and within 25% four times in five, though small ones can be far off."}, "notes": ["The gradients are for atoms at rest. Vzz is the tensor's principal value of largest size. A coupling is the size of eQVzz/h, for the isotope's tabulated quadrupole moment Q (Stone, IAEA, INDC(NDS)-0833, 2021). A site's number counts its element's sites in the structure's order.", "Spin–orbit coupling is left out, which can move the gradients at and beside Pb and Te. In our tests it moved some heavy elements' by next to nothing, and Bi's in Bi₂Se₃ by over half.", "We haven't compared a gradient at Pb1 and Pb2 with measurement, so the known error doesn't cover it.", "The remaining notes are on the crystal's structure and ground state.", "Without spin–orbit coupling, the gap in r²SCAN+rVV10 of a halide of Tl or Pb is typically about 10% too narrow.", "With spin–orbit coupling a gap in r²SCAN+rVV10 is usually too narrow, so it needn't be nearer the real one than the gap without."], "caution": "Some of these results are doubtful; see the notes after them.", "values": {"sites": {"Pb1": {"Vzz_1e21_V_per_m2": -2.09, "asymmetry": 0.0}, "Pb2": {"Vzz_1e21_V_per_m2": -9.71, "asymmetry": 0.19}, "Te": {"Vzz_1e21_V_per_m2": 2.53, "asymmetry": 0.0}, "Br1": {"Vzz_1e21_V_per_m2": -18.9, "asymmetry": 0.72, "Vzz_axis": "at 89° to its shortest bond (to Pb)", "isotope": "79Br", "quadrupole_coupling_size_MHz": 141, "highest_NQR_line_MHz": 76.6}, "Br2": {"Vzz_1e21_V_per_m2": -2.04, "asymmetry": 0.9, "Vzz_axis": "at 69° to its shortest bond (to Pb)", "isotope": "79Br", "quadrupole_coupling_size_MHz": 15.3, "highest_NQR_line_MHz": 8.6}}}, "structure": {"cell": {"a": 15.735, "c": 10.633}, "sites": [["Pb", "3a", 0, 0, 0], ["Pb", "18f", 0.0484, 0.1845, 0.3235], ["Te", "3b", 0, 0, 0.5], ["Br", "18f", 0.036, 0.5926, 0.1591], ["Br", "18f", 0.0441, 0.1746, 0.8345]], "relaxed_in": "r²SCAN+rVV10", "starting_structure": "a calculated one from the Alexandria database"}, "ground_state": {"method": "r²SCAN+rVV10", "program": "dft", "energy_above_hull_meV_per_atom": 63, "magnetic_order": "none"}, "notes_on_the_results": {"notes": ["By Löwdin's projections, Br1's p orbital along the axis of Vzz holds 1.94 electrons, and the two across it 1.73 each on average; Br2's p orbital along the axis of Vzz holds 1.80 electrons, and the two across it 1.79 each on average. These counts move charge from anions to cations, so they compare only between sites with like neighbours, and to about 0.03 electron. In our tests such counts followed large changes of a gradient, but not always those of about 10%.", "Where the asymmetry is near 1, Vzz's sign and axis say little."]}, "run_times": {"this_property": ["r²SCAN+rVV10 single point with electric field gradients (20 atoms, 4×4×4 k-mesh): 12 s on 16 vCPUs (Intel Xeon).", "r²SCAN+rVV10 single point (20 atoms, 4×4×4 k-mesh): 24 s on 16 vCPUs (Intel Xeon).", "Together these used 9.6 vCPU-minutes."]}}